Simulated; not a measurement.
{"formula": "Rb3FeO3", "space_group": "C2/m", "property": "magnetic ordering temperature, exchange couplings and magnons", "method": {"name": "r²SCAN linear response, with a classical Monte Carlo", "program": "The DFT code and UppASD 6.0.2"}, "notes": ["These values belong to the calculated collinear order, which may well not be the real one, and another order would have others.", "The spins are turned slightly, with all the electrons free to relax, and the energy is mapped on E = −Σ J e·e over pairs of unit vectors, so a positive J favours parallel spins.", "The response leaves out the U with which the crystal was relaxed.", "The Curie–Weiss temperature is much rougher than an ordering temperature, and can have the wrong sign where couplings compete.", "A coupling's neighbours are the number of such pairs that an atom of its first site has, on average.", "With the same couplings, quantum spins S would have mean-field and Curie–Weiss temperatures (S + 1)/S times as large as these classical ones.", "An element's sites are numbered as they come in the structure.", "The remaining notes are on the crystal's structure and ground state.", "In our tests on oxides, the gap in r²SCAN with a U missed measured ones by 0.5 eV on average, and was about as often too wide as too narrow.", "r²SCAN+U can choose the wrong magnetic order, or give one to a crystal that really has none."], "caution": "Some of these results are doubtful; see the notes after them.", "structure": {"cell": {"a": 7.442, "b": 11.499, "c": 6.794, "beta": 103.62}, "sites": [["Rb", "4g", 0, 0.1899, 0], ["Rb", "4h", 0, 0.2632, 0.5], ["Rb", "4i", 0.3725, 0, 0.1524], ["Fe", "4i", 0.1643, 0, 0.6449], ["O", "4i", 0.0965, 0, 0.3481], ["O", "8j", 0.2144, 0.3672, 0.2351]], "relaxed_in": "r²SCAN+U (U = 2.5 eV on Fe)", "starting_structure": "a calculated one from the Materials Project"}, "values": {"neel_temperature_K": null, "mean_field_temperature_K": null, "curie_weiss_temperature_K": -257, "model_keeps_the_order": true, "magnon_bandwidth_meV": null, "mean_spins_with_what_they_induce_μB": {"Fe": 4.92}, "chief_couplings": [{"pair": "Fe–Fe", "distance_Å": 2.75, "neighbours": 1, "spins": "opposed", "J_meV": -64.4}, {"pair": "Fe–Fe", "distance_Å": 5.79, "neighbours": 1, "spins": "opposed", "J_meV": -0.25}, {"pair": "Fe–Fe", "distance_Å": 6.07, "neighbours": 1, "spins": "opposed", "J_meV": -0.8}, {"pair": "Fe–Fe", "distance_Å": 7.42, "neighbours": 2, "spins": "opposed", "J_meV": -0.16}]}, "ground_state": {"method": "r²SCAN+U", "program": "dft", "energy_above_hull_meV_per_atom": 0, "magnetic_order": "antiferromagnetic"}, "notes_on_the_results": {"notes": ["In this calculation it is an insulator. The moment on O2 (0.29 μB) counts as induced, and not as a spin. Induced moments are by Hirshfeld's partitioning.", "All of one atom's couplings add up to: Fe +65.5 meV. In such a sum each counts as positive where it favours this order. The model fades them out between 7 and 14 Å, and each sum is of the faded ones, though the chief couplings are given whole. In the model, parallel spins lie 66 meV per spin above this order, with the structure held.", "This order isn't quite stable in the model, but cooling it in UppASD finds nothing that is lower by a thousandth of its energy.", "In a classical Monte Carlo (UppASD) it is disordered even at a twenty-fifth of the 253 K of mean field, so no ordering temperature or magnons are given. Its couplings of over a twentieth of the strongest join the spins only into small groups.", "The response is on a k-mesh of 80 points, with a smearing of 0.05 eV.", "For Cr, Mn, Fe and Ni, r²SCAN's couplings are usually too strong (judging by Alaei et al., arXiv:2504.15764). Classical spins order too low, which partly hides that in the temperature."]}, "run_times": {"this_property": ["r²SCAN single point (14 atoms, 60 k-points, spin-polarised, light settings): 28 s on 4 vCPUs (AMD EPYC).", "r²SCAN single point with exchange couplings (14 atoms, 80 k-points, spin-polarised): 2.1 min on 16 vCPUs (Intel Xeon).", "UppASD, classical Heisenberg Monte Carlo temperature scan with the model's ground state and spin waves (2 spins and 81 couplings per cell, supercells of some thousands of spins): 26 s on 2 vCPUs (AMD EPYC).", "Together these used 37 vCPU-minutes."]}}